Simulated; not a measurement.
{"formula": "GdAlO3", "space_group": "Imma", "property": "magnetic ordering temperature, exchange couplings and magnons", "method": {"name": "r²SCAN fit to collinear orders' energies, with a classical Monte Carlo", "program": "The DFT code and UppASD 6.0.2", "known_error": "Our tests had too few crystals with such spins to give its error."}, "notes": ["The couplings are from the energies of collinear orders, with the relaxed crystal held. 15 runs were made, in cells of up to 20 atoms. The k-meshes have 45 to 108 points.", "The magnons are from linear spin-wave theory without anisotropy.", "The Curie–Weiss temperature is much rougher than an ordering temperature, and can have the wrong sign where couplings compete.", "A coupling's neighbours are the number of such pairs that an atom of its first site has, on average.", "With the same couplings, quantum spins S would have mean-field and Curie–Weiss temperatures (S + 1)/S times as large as these classical ones.", "The model leaves out the spins' dipolar energy, which matters where they order at a few kelvin.", "The remaining notes are on the crystal's structure and ground state.", "The gap in r²SCAN is typically 20 to 30% too narrow, by our tests.", "r²SCAN can choose the wrong magnetic order, or give one to a crystal that really has none."], "values": {"neel_temperature_K": 6.9, "mean_field_temperature_K": 9.3, "curie_weiss_temperature_K": -6.9, "model_keeps_the_order": true, "magnon_bandwidth_meV": 0.74, "fastest_magnon_speed_km_per_s": 0.26, "slowest_magnon_speed_km_per_s": 0.18, "mean_spins_with_what_they_induce_μB": {"Gd": 7.0}, "chief_couplings": [{"pair": "Gd–Gd", "distance_Å": 3.65, "neighbours": 2, "spins": "opposed", "J_meV": -0.5}, {"pair": "Gd–Gd", "distance_Å": 3.72, "neighbours": 2, "spins": "opposed", "J_meV": -0.2}, {"pair": "Gd–Gd", "distance_Å": 3.79, "neighbours": 2, "spins": "opposed", "J_meV": -0.33}, {"pair": "Gd–Gd", "distance_Å": 5.24, "neighbours": 2, "spins": "parallel", "J_meV": -0.01}, {"pair": "Gd–Gd", "distance_Å": 5.26, "neighbours": 8, "spins": "parallel", "J_meV": 0.02}, {"pair": "Gd–Gd", "distance_Å": 5.29, "neighbours": 2, "spins": "parallel", "J_meV": 0.07}, {"pair": "Gd–Gd", "distance_Å": 6.39, "neighbours": 2, "spins": "opposed", "J_meV": -0.01}]}, "measured": ["Measured on GdAlO3 (orthorhombic perovskite, Pnma): Curie-Weiss temperature -4.6 K.", "Measured on GdAlO3 (Pnma): Néel temperature 3.87 K."], "structure": {"cell": {"a": 5.238, "b": 7.44, "c": 5.287}, "sites": [["Gd", "4e", 0, 0.25, 0.4908], ["Al", "4a", 0, 0, 0], ["O", "4e", 0, 0.25, 0.9221], ["O", "8g", 0.25, 0.0424, 0.25]], "relaxed_in": "r²SCAN", "starting_structure": "a guess, made by putting other elements into another crystal's structure, and relaxing or resizing it with learned potentials"}, "ground_state": {"method": "r²SCAN", "program": "dft", "energy_above_hull_meV_per_atom": 10, "magnetic_order": "antiferromagnetic"}, "notes_on_the_results": {"notes": ["They are fitted to E = −Σ J e·e over pairs of unit vectors, so a positive J favours parallel spins. There are 7 couplings, out to 6.4 Å, which take in those of longer bonds. The fit misses the energies by 0.00 meV per spin, where those energies span 2.1 meV per spin.", "All of one atom's couplings add up to: Gd +2.40 meV. In such a sum each counts as positive where it favours this order. In the model, parallel spins lie 2.1 meV per spin above this order, with the structure held.", "In the model this order is stable against every small turn, so no spiral, canting or other order lies lower.", "The remaining notes are on the crystal's structure and ground state.", "The crystal lies 10 meV per atom above another structure of this formula, a measured one (COD 2014561) in space group Pnma."]}, "run_times": {"this_property": ["r²SCAN single point, 14 runs (spin-polarised): from 12 s (10 atoms, 108 k-points) to 36 s (20 atoms, 64 k-points) on 4 vCPUs (AMD EPYC), summing to 4.4 min.", "r²SCAN single point (20 atoms, 63 k-points, spin-polarised): 8 s on 16 vCPUs (AMD EPYC).", "UppASD, classical Heisenberg Monte Carlo temperature scan with the model's ground state and spin waves (2 spins and 20 couplings per cell, supercells of some thousands of spins): 17 s on 16 vCPUs (Intel Xeon).", "Together these used 24 vCPU-minutes."]}}